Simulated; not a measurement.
{"formula": "NaAgZn2Br6", "space_group": "C2/c", "property": "effective masses", "method": {"name": "r²SCAN+rVV10 without spin–orbit coupling or phonons, as the bare bands' conductivity masses, averaged over each edge's carriers at 300 K", "program": "The DFT code and BoltzTraP2 26.3.1", "known_error": "We have no test on bands as narrow as its holes', whose masses depend strongly on the functional, and whose real carriers often hop as small polarons, while in our tests the electrons' masses of 12 semiconductors were 8% off HSE06's."}, "notes": ["A carrier's mass is the harmonic mean over directions.", "The distance to the next band is the least at one k-point, among the states within 0.1 eV of the edge.", "Coordinates of k are in the reciprocal axes of the conventional cell.", "The remaining notes are on the crystal's structure and ground state.", "r²SCAN+rVV10 puts Cu's and Ag's filled d levels too high, so such a compound's gap is typically 1 to 2 eV too narrow, and can close."], "values": {"electron_mass_mₑ": 0.31, "electron_masses_by_direction_mₑ": {"at 6° from the normal to the bc plane": 0.29, "across that direction": 0.33}, "electron_density_of_states_mass_mₑ": 0.31, "effective_density_of_conduction_states_at_300_K_per_cm3": 4.3e+18, "conduction_bottom_at": "Γ", "distance_to_the_next_conduction_band_eV": 1.23, "hole_mass_mₑ": 3.6, "hole_masses_by_direction_mₑ": {"at 19° from a": 1.8, "along b": 6.7, "at 19° from the normal to the ab plane": 8.2}, "hole_density_of_states_mass_mₑ": 4.5, "effective_density_of_valence_states_at_300_K_per_cm3": 2.4e+20, "valence_top_at": "zone-boundary point k = (1, 0, 0)", "distance_to_the_next_valence_band_eV": 0.0}, "structure": {"cell": {"a": 13.362, "b": 12.137, "c": 6.987, "beta": 102}, "sites": [["Na", "4e", 0, 0.2308, 0.25], ["Ag", "4e", 0, 0.6033, 0.25], ["Zn", "8f", 0.2004, 0.0883, 0.7899], ["Br", "8f", 0.1171, 0.4188, 0.1359], ["Br", "8f", 0.1353, 0.2517, 0.6256], ["Br", "8f", 0.1326, 0.0724, 0.0904]], "relaxed_in": "r²SCAN+rVV10", "starting_structure": "a calculated one from the Alexandria database"}, "ground_state": {"method": "r²SCAN+rVV10", "program": "dft", "energy_above_hull_meV_per_atom": 21, "magnetic_order": "none"}, "run_times": {"this_property": ["r²SCAN+rVV10 single point with band energies, 6 runs (20 atoms, 24 k-points): from 11 s (bands at 51 k-points) to 65 s (bands at 320 k-points) on 16 vCPUs (Intel Xeon), summing to 3.2 min.", "BoltzTraP2, band interpolation and Boltzmann transport (20 atoms, 5 bands, 557 irreducible k-points): 14 s on 4 vCPUs (Intel Xeon).", "Together these used 53 vCPU-minutes."]}}